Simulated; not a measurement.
{"formula": "CsRb2TeF", "space_group": "P4/mmm", "property": "effective masses", "method": {"name": "r²SCAN+rVV10 without spin–orbit coupling or phonons, as the bare bands' conductivity masses, averaged over each edge's carriers at 300 K", "program": "The DFT code and BoltzTraP2 26.3.1", "known_error": "In our tests against HSE06 with spin–orbit coupling, r²SCAN's mean masses were 8% off for the electrons of 12 semiconductors and 13% off for the holes of nine, which were mostly too light."}, "notes": ["A carrier's mass is the harmonic mean over directions.", "The distance to the next band is the least at one k-point, among the states within 0.1 eV of the edge.", "Spin–orbit coupling on its heavy atoms can change the masses markedly.", "Spin–orbit coupling splits a degenerate valence top, and can make the holes' density-of-states mass lighter.", "The remaining notes are on the crystal's structure and ground state.", "The gap in r²SCAN+rVV10 is typically 20 to 30% too narrow, by our tests.", "With spin–orbit coupling a gap in r²SCAN+rVV10 is usually too narrow, so it needn't be nearer the real one than the gap without."], "structure": {"cell": {"a": 5.55, "c": 5.658}, "sites": [["Cs", "1a", 0, 0, 0], ["Rb", "2e", 0, 0.5, 0.5], ["Te", "1c", 0.5, 0.5, 0], ["F", "1b", 0, 0, 0.5]], "relaxed_in": "r²SCAN+rVV10", "starting_structure": "a calculated one from the Alexandria database"}, "values": {"electron_mass_mₑ": 0.3, "electron_masses_by_direction_mₑ": {"in the ab plane": 0.39, "along c": 0.21}, "electron_density_of_states_mass_mₑ": 0.3, "effective_density_of_conduction_states_at_300_K_per_cm3": 4.2e+18, "conduction_bottom_at": "Γ", "distance_to_the_next_conduction_band_eV": 0.19, "hole_mass_mₑ": 1.1, "hole_masses_by_direction_mₑ": {"in the ab plane": 0.81, "along c": 3.6}, "hole_density_of_states_mass_mₑ": 1.9, "effective_density_of_valence_states_at_300_K_per_cm3": 6.5e+19, "valence_top_at": "Γ", "distance_to_the_next_valence_band_eV": 0.0}, "ground_state": {"method": "r²SCAN+rVV10", "program": "dft", "energy_above_hull_meV_per_atom": 14, "magnetic_order": "none"}, "notes_on_the_results": {"notes": ["Two bands meet at the valence top, to within 5 meV."]}, "run_times": {"this_property": ["r²SCAN+rVV10 single point with band energies, 3 runs (5 atoms, 48 k-points): from 7 s (bands at 42 k-points) to 17 s (bands at 125 k-points) on 4 vCPUs (Intel Xeon), summing to 31 s.", "r²SCAN+rVV10 single point with band energies, 3 runs (5 atoms, 48 k-points): from 8 s (bands at 205 k-points) to 11 s (bands at 320 k-points) on 16 vCPUs (Intel Xeon), summing to 29 s.", "BoltzTraP2, band interpolation and Boltzmann transport (5 atoms, 5 bands, 434 irreducible k-points): 10 s on 4 vCPUs (AMD EPYC).", "Together these used 10 vCPU-minutes."]}}